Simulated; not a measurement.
{"formula": "Ce2NCl3", "space_group": "Ibam", "property": "surface energy and band edges", "of": {"face": "(0 1 0)", "termination": "Cl, with Ce at 1.43 Å beneath it as cut"}, "method": {"name": "r²SCAN+U (U = 1 eV on Ce) on a slab, with HSE06 for the band edges that are marked so", "program": "dft", "known_error": "Magnets with a gap are untested, and on ten faces of other crystals ionisation energies were on average 0.8 eV too low in r²SCAN and 0.4 eV off in HSE06, and up to 1.7 and 1.1 too low. No slab in those tests had a U."}, "notes": ["The slab was started in the crystal's magnetic order, and no other was tried at the face.", "The moments are sizes, for each element's outermost atoms, however deep those lie. Each is within a sphere whose radius is about 0.4 of its atom's shortest bond, so a change in that bond at the face changes the value by that alone.", "The cut breaks 9.5 Ce–Cl (3.02 Å) bonds per nm², for the two new faces together.", "In the slab's middle, the orbitals that have a U started from the crystal's own filling. Near its faces they went on from a thinner slab's, which had started from that too. The free atoms were slightly shaken. The outer ions' other fillings weren't searched, and one may lie lower.", "The slab is bare and stoichiometric. A learned potential (PET-OMat) chose its cut and starting positions, from which r²SCAN+U relaxed it, with its middle held. A reconstruction may have been missed.", "The remaining notes are on the crystal's structure and ground state.", "In our tests on UO₂, CeO₂ and CeF₃, the gap in r²SCAN+U was about 1 to 3 eV too narrow (against the measured gaps in Chen and Kaltsoyannis, J. Phys. Chem. C 126, 11426, 2022; Lukens et al., Chemical Science, 2023; and Itoh et al., Journal of Luminescence, 2009).", "r²SCAN+U can choose the wrong magnetic order, or give one to a crystal that really has none."], "caution": "Some of these results are doubtful; see the notes after them.", "values": {"surface_energy_J_per_m2": 0.3, "ionisation_energy_eV": 5.12, "electron_affinity_eV": 3.16, "ionisation_energy_hse06_eV": 6.39, "electron_affinity_hse06_eV": 2.54, "gap_at_face_eV": 1.96, "tensile_surface_stress_averaged_over_directions_N_per_m": 0.6, "outer_atoms_move_out_from_slab_middle_A": {"Cl": 0.09}, "moment_within_spheres_of_topmost_atoms_μB": {"Ce": 0.94}, "their_moment_within_spheres_in_the_crystal_μB": {"Ce": 0.94}}, "structure": {"cell": {"a": 6.892, "b": 13.721, "c": 6.112}, "sites": [["Ce", "8j", 0.1756, 0.0935, 0], ["N", "4a", 0, 0, 0.25], ["Cl", "4b", 0.5, 0, 0.25], ["Cl", "8j", 0.1851, 0.8021, 0]], "relaxed_in": "r²SCAN+U (U = 1 eV on Ce)", "starting_structure": "a measured one from the Crystallography Open Database", "slab": {"atoms": 36, "thickness_A": 20.6, "surface_cell": {"a": 6.11, "b": 6.89, "gamma": 90.0}}}, "ground_state": {"method": "r²SCAN+U", "program": "dft", "energy_above_hull_meV_per_atom": 0, "magnetic_order": "antiferromagnetic", "kind_of_order_is_decided_in_this_method": false}, "notes_on_the_results": {"notes": ["In HSE06 the crystal and the slab may have their open shells in different states, so its band edges are less sure.", "The remaining notes are on the crystal's structure and ground state.", "The magnetic order is undecided, since the lowest states are too close to rank with confidence.", "The gap depends on the order: in r²SCAN+U and on the same k-points, another state, with a net moment of 1.0 μB per formula unit, has a gap that is 0.13 eV narrower."]}, "run_times": {"this_property": ["The learned potential PET-OMat, first guess at the structure, which DFT may not use (12 atoms): 11 s on 4 vCPUs (AMD EPYC).", "The learned potential PET-OMat, screening and relaxations of candidate slabs, 3 runs (at most 96 atoms): from 46 s (1 face) to 6.5 min (12 faces) on 16 vCPUs (AMD EPYC), summing to 9.4 min.", "r²SCAN+U relaxation in a fixed cell, 9 runs (spin-polarised): from 1.7 min (12 atoms, 45 k-points, 5 steps) to 26 min (24 atoms, 9 k-points, cell with vacuum, 12 steps) on 16 vCPUs, summing to 1.8 h.", "r²SCAN+U single point, 6 runs (spin-polarised): from 2.2 min (12 atoms, 48 k-points) to 4.9 min (24 atoms, 4 k-points, cell with vacuum) on 4 vCPUs (Intel Xeon), summing to 21 min.", "r²SCAN+U single point, 6 runs (spin-polarised, cell with vacuum): from 2.5 min (24 atoms, 12 k-points) to 7.2 min (36 atoms, 12 k-points) on 16 vCPUs (Intel Xeon), summing to 27 min.", "r²SCAN+U single point with band energies, 3 runs (36 atoms, bands at 20 k-points, spin-polarised, cell with vacuum): from 6.7 min to 13 min (both of those: 12 k-points) on 16 vCPUs (Intel Xeon), summing to 29 min.", "r²SCAN+U single point with band energies (12 atoms, 32 k-points, bands at 1 k-point, spin-polarised): 94 s on 4 vCPUs (Intel Xeon).", "HSE06 single point with band energies (12 atoms, 32 k-points, bands at 1 k-point, spin-polarised): 6.5 min on 16 vCPUs (Intel Xeon).", "HSE06 single point, with its SCF unconverged, 3 runs (24 atoms, 4 k-points, spin-polarised, cell with vacuum): 3.3 to 6.1 min each on 16 vCPUs, summing to 15 min.", "HSE06 single point, 3 runs (24 atoms, 4 k-points, spin-polarised, cell with vacuum): 30 to 69 min each on 16 vCPUs, summing to 2.4 h.", "Together these used 93 vCPU-hours.", "These runs were for 3 cuts of its faces together."]}}